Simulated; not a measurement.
{"formula": "Hf4TlInC2", "space_group": "P-6m2", "property": "plasma frequency and Fermi velocity", "method": {"name": "r²SCAN", "program": "The DFT code and BoltzTraP2 26.3.1", "known_error": "In our tests on 28 metals, its plasma frequencies missed the measured ones by 13% in the median and were mostly too high, most of all in the magnets Fe and FeSn, at 1.7 and 2.6 times the measured."}, "notes": ["BoltzTraP2 interpolated the bands from 132 irreducible k-points. The sums over the Fermi surface are at 300 K, without spin–orbit coupling. The plasma frequency is Drude's, unscreened. All electrons are taken to have one mean free path λ, which isn't calculated. Correlations that make electrons heavier are left out."], "structure": {"cell": {"a": 3.324, "c": 14.77}, "sites": [["Hf", "2g", 0, 0, 0.3325], ["Hf", "2h", "1/3", "2/3", 0.1683], ["Tl", "1a", 0, 0, 0], ["In", "1d", "1/3", "2/3", 0.5], ["C", "2i", "2/3", "1/3", 0.2498]], "relaxed_in": "r²SCAN", "starting_structure": "a calculated one from the Open Quantum Materials Database"}, "values": {"plasma_frequency_eV": 4.11, "rms_fermi_velocity_1e5_m_per_s": 6.99, "resistivity_times_mean_free_path_1e-16_ohm_m2": 21.1, "lowest_plasma_frequency_eV": 1.74, "highest_plasma_frequency_eV": 4.88, "resistivity_times_mean_free_path_along_best_axis_1e-16_ohm_m2": 15.3, "resistivity_times_mean_free_path_along_worst_axis_1e-16_ohm_m2": 84.4}, "ground_state": {"method": "r²SCAN", "program": "dft", "energy_above_hull_meV_per_atom": 0, "magnetic_order": "none"}, "notes_on_the_results": {"notes": ["The plasma frequency is 4.88 eV in the ab plane and 1.74 along c, with a root mean square of 4.11. On their own k-mesh, these sums have 0.23 states per eV and atom at the Fermi level.", "The resistivity times λ is 15.3 × 10⁻¹⁶ Ω m² in the ab plane and 84.4 along c, with a harmonic mean of 21.1."]}, "run_times": {"this_property": ["r²SCAN single point with band energies, 2 runs (8 atoms, 432 k-points): 29 s (bands at 72 k-points) and 40 s (bands at 132 k-points) on 4 vCPUs (Intel Xeon).", "r²SCAN single point with band energies (8 atoms, 432 k-points, bands at 320 k-points): 24 s on 16 vCPUs (Intel Xeon).", "BoltzTraP2, band interpolation and Boltzmann transport, 2 runs (8 atoms, 5 bands): 9 s (132 irreducible k-points) and 10 s (72 irreducible k-points) on 4 vCPUs (AMD EPYC).", "Together these used 12 vCPU-minutes."]}}